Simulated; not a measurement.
{"formula": "Ca7IrN6", "space_group": "Ibam", "property": "phonon spectrum", "method": {"name": "harmonic phonons by finite displacements in r²SCAN", "program": "The DFT code for the forces and phonopy 4.13 for the interpolation, with our own scripts for the force constants and sums", "known_error": "In our tests of r²SCAN on magnetic insulators, mostly with a U, the highest optical frequency at Γ, without any longitudinal shift, was typically 1% from the measured one and at worst 35% (17 crystals), and the entropy, which lacks the spins' part, up to 22% too low (4)."}, "notes": ["The force constants are from frozen waves at 6 distinct wavevectors, on a superlattice that is at least 12 Å across.", "Its magnetic state has less symmetry than its space group, as has any distortion that comes with it, which can split modes, and where it makes two kinds of one named point, the softer is listed.", "The LO–TO splitting is from Born charges and ε∞ found by perturbation theory with PBEsol+U, on the crystal as relaxed in PBEsol+U, with a U of 2.5 eV on Ir, so the longitudinal modes and the highest frequency are less sure than the rest.", "The sums over the modes are given whether or not the crystal survives to each temperature, and leave out anharmonicity, thermal expansion and the spins' part.", "An instability between the calculated wavevectors could be missed, as could a weak one to a uniform strain.", "The Debye temperature is that of a Debye spectrum with the same mean frequency, and can lie far from the usual one, which rests on the sound waves.", "The dispersion's lines are in the reciprocal axes of the conventional cell, and run from Γ up to the wave that doubles the primitive cell. A point with * is interpolated, which is least sure for the lowest branches, and can make a real mode imaginary. At ζ = 0 the longitudinal modes have their shift for that direction. The moments make some equivalent directions unlike. Each line is only one of those, and its indices don't say which.", "Wavevectors q are in the reciprocal axes of the conventional cell.", "The values leave out spin–orbit coupling.", "The remaining notes are on the crystal's structure and ground state.", "With spin–orbit coupling a gap in r²SCAN is usually too narrow, so it needn't be nearer the real one than the gap without.", "The magnetic orders were compared without spin–orbit coupling, which is strong on Ir, and can change which is lowest.", "r²SCAN can choose the wrong magnetic order, or give one to a crystal that really has none."], "caution": "The crystal's structure or ground state is in some doubt; see the notes after the results.", "values": {"has_imaginary_modes": false, "highest_frequency_cm-1": 699, "optical_frequencies_at_gamma_cm-1": [84, 85, 86, 114, 116, 117, 122, 123, 132, 135, 144, 151, 154, 160, 165, 168, 171, 172, 177, 180, 180, 182, 186, 210, 211, 212, 224, 233, 234, 236, 237, 243, 243, 246, 256, 257, 265, 266, 270, 274, 277, 278, 285, 285, 293, 296, 298, 302, 311, 313, 318, 323, 325, 329, 335, 336, 339, 345, 346, 350, 350, 370, 371, 384, 385, 387, 388, 397, 418, 420, 446, 467, 481, 569, 580, 584, 584, 597, 617, 671, 699], "frequencies_at_zone_boundary_cm-1": {"q = (0, 0, 1)": [53, 76, 76, 78, 83, 87, 94, 98, 108, 116, 117, 126, 134, 137, 138, 140, 143, 160, 166, 169, 170, 173, 185, 185, 189, 195, 197, 216, 224, 225, 229, 238, 238, 239, 243, 244, 244, 252, 260, 264, 273, 274, 278, 281, 282, 285, 289, 295, 300, 301, 306, 310, 313, 319, 320, 331, 332, 332, 339, 340, 346, 351, 353, 356, 372, 375, 376, 388, 403, 404, 415, 416, 440, 460, 465, 494, 567, 572, 580, 589, 607, 639, 674, 695], "q = (0, 1/2, 1/2)": [59, 59, 65, 65, 95, 96, 108, 108, 119, 119, 127, 127, 135, 135, 149, 149, 151, 151, 161, 161, 170, 171, 183, 184, 186, 188, 199, 199, 224, 224, 229, 229, 242, 243, 245, 246, 258, 259, 261, 262, 267, 267, 279, 280, 285, 286, 292, 293, 294, 295, 308, 309, 313, 315, 326, 327, 337, 339, 341, 341, 344, 344, 363, 363, 368, 370, 381, 381, 392, 393, 407, 407, 452, 453, 475, 475, 578, 582, 582, 586, 616, 621, 686, 686], "q = (1/2, 1/2, 0)": [71, 76, 77, 97, 101, 114, 116, 121, 122, 127, 131, 135, 140, 141, 148, 161, 161, 162, 167, 170, 175, 181, 187, 188, 188, 201, 203, 205, 210, 213, 219, 219, 220, 239, 240, 246, 251, 255, 258, 259, 260, 267, 274, 278, 280, 281, 290, 295, 300, 302, 302, 308, 310, 314, 315, 316, 327, 328, 329, 332, 337, 347, 348, 348, 359, 362, 396, 402, 410, 421, 434, 437, 437, 443, 444, 448, 564, 584, 596, 601, 603, 614, 648, 667], "q = (1/2, 0, 1/2)": [77, 78, 90, 90, 101, 101, 114, 114, 132, 132, 136, 136, 140, 141, 158, 160, 162, 163, 170, 170, 170, 171, 184, 185, 187, 187, 197, 197, 207, 207, 227, 228, 242, 242, 243, 245, 250, 250, 259, 260, 265, 266, 275, 276, 284, 285, 287, 288, 300, 300, 303, 306, 307, 308, 314, 317, 329, 334, 336, 336, 342, 345, 347, 347, 359, 360, 386, 391, 424, 424, 433, 434, 438, 440, 445, 445, 573, 581, 596, 598, 604, 612, 658, 659]}, "dispersion_cm-1": {"(ζ, 0, 0)": {"ζ = 0": [0, 0, 0, 84, 85, 86, 114, 116, 117, 123, 126, 132, 135, 144, 151, 154, 160, 165, 168, 171, 172, 177, 180, 180, 182, 186, 210, 211, 212, 224, 233, 234, 236, 237, 243, 243, 246, 256, 257, 265, 266, 271, 274, 277, 278, 285, 285, 293, 296, 298, 302, 311, 313, 318, 323, 325, 329, 335, 336, 339, 345, 346, 350, 368, 370, 371, 384, 385, 387, 395, 399, 418, 421, 446, 467, 481, 569, 580, 584, 585, 601, 617, 671, 699], "ζ = 1/2*": [64, 80, 81, 90, 105, 110, 116, 116, 124, 130, 131, 137, 144, 147, 152, 156, 156, 162, 164, 167, 176, 180, 183, 184, 188, 196, 201, 202, 215, 217, 220, 220, 221, 239, 240, 245, 251, 252, 256, 258, 262, 271, 274, 279, 279, 289, 291, 294, 294, 299, 307, 307, 310, 313, 315, 316, 323, 334, 336, 338, 340, 343, 344, 348, 357, 363, 387, 391, 412, 427, 433, 434, 439, 443, 444, 448, 570, 588, 590, 592, 607, 613, 655, 661], "ζ = 1": [53, 76, 76, 78, 83, 87, 94, 98, 108, 116, 117, 126, 134, 137, 138, 140, 143, 160, 166, 169, 170, 173, 185, 185, 189, 195, 197, 216, 224, 225, 229, 238, 238, 239, 243, 244, 244, 252, 260, 264, 273, 274, 278, 281, 282, 285, 289, 295, 300, 301, 306, 310, 313, 319, 320, 331, 332, 332, 339, 340, 346, 351, 353, 356, 372, 375, 376, 388, 403, 404, 415, 416, 440, 460, 465, 494, 567, 572, 580, 589, 607, 639, 674, 695]}, "(0, ζ, 0)": {"ζ = 0": [0, 0, 0, 84, 85, 86, 114, 116, 117, 122, 123, 133, 135, 144, 151, 154, 160, 165, 168, 172, 172, 177, 180, 180, 182, 186, 210, 211, 212, 224, 234, 236, 237, 238, 243, 243, 246, 256, 257, 265, 266, 270, 274, 277, 278, 285, 285, 293, 296, 300, 302, 311, 318, 323, 324, 325, 335, 336, 339, 345, 346, 350, 350, 351, 370, 371, 384, 385, 388, 388, 397, 418, 446, 446, 467, 481, 569, 580, 584, 592, 606, 617, 671, 699], "ζ = 1/2*": [38, 47, 70, 77, 86, 94, 100, 105, 114, 119, 125, 128, 133, 138, 139, 146, 149, 157, 164, 169, 173, 174, 180, 183, 188, 190, 199, 218, 221, 228, 228, 231, 240, 242, 243, 247, 252, 252, 260, 260, 262, 272, 273, 281, 282, 283, 290, 290, 294, 302, 304, 316, 318, 318, 327, 329, 333, 336, 342, 342, 344, 345, 355, 363, 370, 373, 375, 385, 386, 399, 407, 412, 449, 457, 463, 485, 571, 575, 585, 601, 603, 622, 682, 687], "ζ = 1": [53, 76, 76, 78, 83, 87, 94, 98, 108, 116, 117, 126, 134, 137, 138, 140, 143, 160, 166, 169, 170, 173, 185, 185, 189, 195, 197, 216, 224, 225, 229, 238, 238, 239, 243, 244, 244, 252, 260, 264, 273, 274, 278, 281, 282, 285, 289, 295, 300, 301, 306, 310, 313, 319, 320, 331, 332, 332, 339, 340, 346, 351, 353, 356, 372, 375, 376, 388, 403, 404, 415, 416, 440, 460, 465, 494, 567, 572, 580, 589, 607, 639, 674, 695]}, "(0, 0, ζ)": {"ζ = 0": [0, 0, 0, 85, 86, 105, 116, 117, 122, 123, 126, 132, 135, 144, 151, 154, 160, 165, 168, 171, 172, 177, 180, 180, 182, 186, 210, 211, 212, 224, 233, 234, 237, 237, 243, 243, 246, 256, 257, 265, 266, 270, 274, 277, 278, 285, 285, 293, 296, 298, 302, 313, 317, 323, 325, 329, 333, 336, 339, 345, 346, 350, 350, 363, 370, 384, 385, 387, 388, 397, 416, 418, 420, 446, 467, 481, 580, 584, 584, 591, 597, 617, 671, 699], "ζ = 1/2*": [40, 47, 70, 82, 84, 102, 102, 107, 114, 122, 134, 135, 136, 137, 144, 150, 154, 163, 164, 167, 168, 169, 185, 186, 187, 188, 190, 210, 216, 222, 224, 236, 237, 237, 242, 247, 248, 258, 264, 267, 271, 273, 280, 283, 289, 289, 290, 291, 293, 299, 305, 310, 312, 316, 322, 327, 334, 335, 338, 340, 342, 351, 352, 366, 369, 377, 383, 391, 392, 397, 414, 419, 429, 453, 474, 481, 574, 579, 584, 590, 599, 633, 673, 698], "ζ = 1": [53, 76, 76, 78, 83, 87, 94, 98, 108, 116, 117, 126, 134, 137, 138, 140, 143, 160, 166, 169, 170, 173, 185, 185, 189, 195, 197, 216, 224, 225, 229, 238, 238, 239, 243, 244, 244, 252, 260, 264, 273, 274, 278, 281, 282, 285, 289, 295, 300, 301, 306, 310, 313, 319, 320, 331, 332, 332, 339, 340, 346, 351, 353, 356, 372, 375, 376, 388, 403, 404, 415, 416, 440, 460, 465, 494, 567, 572, 580, 589, 607, 639, 674, 695]}}, "density_of_states": {"bin_width_cm-1": 40, "percent_of_modes": [0, 3, 7, 10, 12, 8, 12, 13, 12, 5, 5, 3, 0, 0, 5, 2, 2, 1]}, "mean_frequency_cm-1": 287, "mean_frequency_by_element_cm-1": {"Ca": 215, "Ir": 138, "N": 396}, "debye_temperature_of_the_mean_frequency_K": 551, "widest_gap_cm-1": 70, "branch_groups": [{"branches": 76, "range_cm-1": [0, 494], "kinetic_energy_percent": {"Ca": 55, "N": 37}}, {"branches": 6, "range_cm-1": [564, 639], "kinetic_energy_percent": {"N": 95}}, {"branches": 2, "range_cm-1": [648, 699], "kinetic_energy_percent": {"N": 99}}], "zero_point_energy_meV_per_atom": 53.4, "vibrational_free_energy_meV_per_atom": {"50 K": 53, "100 K": 52, "200 K": 41, "298 K": 22, "600 K": -75, "1000 K": -262}, "vibrational_entropy_J_per_K_mol_atoms": {"50 K": 1.2, "100 K": 5.3, "200 K": 14.8, "298 K": 22.5, "600 K": 38.3, "1000 K": 50.6}, "isochoric_heat_capacity_J_per_K_mol_atoms": {"50 K": 3.0, "100 K": 9.4, "200 K": 17.5, "298 K": 20.9, "600 K": 23.8, "1000 K": 24.5}, "isochoric_specific_heat_at_298_K_J_per_g_K": 0.525, "mean_on_site_force_constant_N_per_m": {"Ca": 124, "Ir": 329, "N": 145}, "rms_displacement_along_one_axis_at_298_K_Å": {"Ca": 0.085, "Ir": 0.067, "N": 0.087}, "rms_displacement_along_one_axis_at_0_K_Å": {"Ca": 0.048, "Ir": 0.029, "N": 0.06}, "rms_displacement_by_axis_at_298_K_Å": {"Ca": {"a": 0.082, "b": 0.081, "c": 0.091}, "Ir": {"a": 0.065, "b": 0.056, "c": 0.077}, "N": {"a": 0.083, "b": 0.084, "c": 0.095}}}, "structure": {"cell": {"a": 6.366, "b": 11.666, "c": 12.074}, "sites": [["Ca", "4a", 0, 0, 0.25], ["Ca", "8j", 0.2238, 0.0461, 0], ["Ca", "16k", 0.127, 0.2799, 0.1307], ["Ir", "4b", 0.5, 0, 0.25], ["N", "8j", 0.1074, 0.8502, 0], ["N", "16k", 0.203, 0.3828, 0.3032]], "relaxed_in": "r²SCAN", "starting_structure": "a calculated one from the Materials Project"}, "ground_state": {"method": "r²SCAN", "program": "dft", "energy_above_hull_meV_per_atom": 86, "magnetic_order": "antiferromagnetic"}, "notes_on_the_results": {"notes": ["The optical frequencies at Γ are without the shift of the longitudinal modes, which takes none above the highest.", "The zone's boundary is listed only where a wave doubles the cell. The softest mode there has 46% of its kinetic energy on Ir, 37% on Ca and 18% on N, and moves the atoms mostly along a.", "The forces are those of its calculated antiferromagnetic order at 0 K.", "The remaining notes are on the crystal's structure and ground state.", "In its magnetic order, a distortion shifts atoms by up to 0.01 Å, which is averaged out in the structure that is given.", "The ground state's band edges weren't searched for again with spin–orbit coupling, so its gap with that may be too wide.", "Without a U, the gap in r²SCAN of a compound with moments on an open d shell can be several times too narrow."]}, "run_times": {"this_property": ["r²SCAN single point, 203 runs (spin-polarised): from 1.8 min (56 atoms, 64 k-points) to 18 min (112 atoms, 32 k-points) on 16 vCPUs, summing to 18 h.", "PBEsol+U single point, 4 runs (56 atoms, spin-polarised): from 8 s (12 k-points) to 44 s (72 k-points) on 16 vCPUs, summing to 95 s.", "PBEsol+U search for the lowest filling of the orbitals (56 atoms, 9 k-points, spin-polarised, light settings): 14 s on 16 vCPUs (Intel Xeon).", "PBEsol+U relaxation (56 atoms, 30 k-points, spin-polarised, 6 steps): 34 s on 16 vCPUs (AMD EPYC).", "PBEsol+U single point with band energies, 3 runs (56 atoms, 63 k-points, spin-polarised): from 76 s (bands at 40 k-points) to 2.6 min (bands at 69 k-points) on 16 vCPUs, summing to 5.3 min.", "PBEsol+U DFPT permittivity and Born charges with their ground state (56 atoms, 63 k-points, further k-points of its own for the field's response, spin-polarised): 21 min on 16 vCPUs (Intel Xeon).", "phonopy, phonon spectrum and thermal properties from given force constants (28 atoms): 8 s on 4 vCPUs (AMD EPYC).", "phonopy, phonon density of states from given force constants (28 atoms): 5 s on 4 vCPUs (AMD EPYC).", "phonopy, phonon dispersion from given force constants (28 atoms): 3 s on 4 vCPUs (AMD EPYC).", "Together these used 289 vCPU-hours."]}}